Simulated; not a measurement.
{"formula": "C26H22Ag2F14O4S2", "space_group": "P-1", "property": "one free layer's structure and bands, and the energy to peel it off the crystal", "method": {"name": "r²SCAN+rVV10, with HSE06 for the gap that is marked so", "program": "dft", "known_error": "In our tests its exfoliation energies lay within the wide scatter of measurements for three crystals and 35% under the one measurement for a fourth, the gaps of 11 monolayers were on average a fifth narrower than tunnelling spectra give on a substrate (which itself narrows them), and the ionisation energies of three dichalcogenides were within 0.15 eV of the usual values on a substrate, so that with the narrow gaps their affinities came out 0.4 to 0.6 eV too large, while wide-gap BN's ionisation energy was 1.5 eV too small. Those tests were all without HSE06."}, "notes": ["Here k is in the reciprocal vectors of the layer's cell.", "The layer's values leave out spin–orbit coupling.", "The shortest contact between the crystal's layers is H–F.", "The layer was relaxed with about 14 Å of vacuum between its images, keeping its symmetry, and wasn't tested for distortions or unstable vibrations. Its cell is converged to about 0.3% by its stress, with any steps made between relaxations in fixed cells.", "The space group and the ground state are the bulk crystal's, as are the sizes of the errors in the later notes, though their warnings about the method hold for the layer too.", "The remaining notes are on the crystal's structure and ground state.", "r²SCAN+rVV10 puts Cu's and Ag's filled d levels too high, so such a compound's gap is typically 0.6 to 1.1 eV too narrow, and can close."], "caution": "Some of these results are doubtful; see the notes after them.", "values": {"exfoliation_energy_meV_per_Å2": 10.1, "exfoliation_energy_meV_per_atom": 8, "layer_band_gap_eV": 3.37, "layer_gap_is_direct": null, "layer_least_direct_gap_eV": 3.37, "layer_least_direct_gap_at": "k = (0, 0.5)", "layer_band_gap_hse06_eV": 4.3, "layer_ionisation_energy_eV": 5.25, "layer_electron_affinity_eV": 1.88, "layer_magnetic_order": "none", "layer_thickness_between_outermost_nuclei_Å": 13.64, "layer_strain_when_freed_percent": {"least": -0.1, "greatest": 0.8}, "layer_spacing_in_the_crystal_Å": 13.02, "shortest_contact_between_layers_Å": 2.36}, "structure": {"free_layer": {"layer_group_in_its_standard_setting": "p-1", "cell": {"a": 4.823, "b": 11.962, "gamma": 97.74}, "columns": ["element", "x", "y", "height_Å"], "atoms": [["Ag", 0.2474, 0.5574, -0.679], ["Ag", 0.7526, 0.4426, 0.679], ["H", 0.7159, 0.7591, -6.822], ["H", 0.3857, 0.6023, -5.863], ["H", 0.0666, 0.8695, -5.355], ["H", 0.4011, 0.5581, -3.463], ["H", 0.0907, 0.8237, -2.97], ["H", 0.5018, 0.8579, -1.651], ["H", 0.3061, 0.0403, -1.052], ["H", 0.9945, 0.8328, -0.847], ["H", 0.1632, 0.239, -0.561], ["H", 0.7986, 0.0138, -0.529], ["H", 0.378, 0.8023, -0.086], ["H", 0.622, 0.1977, 0.086], ["H", 0.2014, 0.9862, 0.529], ["H", 0.8368, 0.761, 0.561], ["H", 0.0055, 0.1672, 0.847], ["H", 0.6939, 0.9597, 1.052], ["H", 0.4982, 0.1421, 1.651], ["H", 0.9093, 0.1763, 2.97], ["H", 0.5989, 0.442, 3.463], ["H", 0.9334, 0.1305, 5.355], ["H", 0.6143, 0.3977, 5.863], ["H", 0.2841, 0.2409, 6.822], ["C", 0.7242, 0.7391, -5.767], ["C", 0.5396, 0.6512, -5.233], ["C", 0.9204, 0.8014, -4.946], ["C", 0.6277, 0.104, -4.54], ["C", 0.5471, 0.6261, -3.878], ["C", 0.7751, 0.3084, -3.6], ["C", 0.9332, 0.7761, -3.594], ["C", 0.6425, 0.1853, -3.327], ["C", 0.744, 0.689, -3.062], ["C", 0.8657, 0.3731, -2.285], ["C", 0.5565, 0.8498, -0.595], ["C", 0.8026, 0.7843, -0.477], ["C", 0.376, 0.0329, -0.016], ["C", 0.624, 0.9671, 0.016], ["C", 0.1974, 0.2158, 0.477], ["C", 0.4435, 0.1502, 0.595], ["C", 0.1343, 0.6269, 2.285], ["C", 0.256, 0.311, 3.062], ["C", 0.3575, 0.8147, 3.327], ["C", 0.0668, 0.2239, 3.594], ["C", 0.2249, 0.6916, 3.6], ["C", 0.4529, 0.3739, 3.878], ["C", 0.3723, 0.896, 4.54], ["C", 0.0796, 0.1986, 4.946], ["C", 0.4604, 0.3488, 5.233], ["C", 0.2758, 0.2609, 5.767], ["O", 0.1031, 0.4285, -2.289], ["O", 0.6834, 0.3616, -1.389], ["O", 0.3166, 0.6384, 1.389], ["O", 0.8969, 0.5715, 2.289], ["S", 0.7563, 0.65, -1.347], ["S", 0.2437, 0.35, 1.347], ["F", 0.5054, 0.1468, -5.579], ["F", 0.8809, 0.0824, -4.898], ["F", 0.9943, 0.3053, -4.434], ["F", 0.5842, 0.362, -4.245], ["F", 0.4752, 0.006, -4.194], ["F", 0.3798, 0.1833, -2.87], ["F", 0.7971, 0.1407, -2.379], ["F", 0.2029, 0.8593, 2.379], ["F", 0.6202, 0.8167, 2.87], ["F", 0.5248, 0.994, 4.194], ["F", 0.4158, 0.638, 4.245], ["F", 0.0057, 0.6947, 4.434], ["F", 0.1191, 0.9175, 4.898], ["F", 0.4946, 0.8532, 5.579]], "relaxed_in": "r²SCAN+rVV10"}, "bulk_crystal": {"cell": {"a": 4.825, "b": 11.876, "c": 13.113, "alpha": 96.92, "beta": 88.45, "gamma": 97.9}, "sites": [["Ag", "2i", 0.254, 0.0495, 0.4478], ["H", "2i", 0.0017, 0.6746, 0.5715], ["H", "2i", 0.0491, 0.314, 0.0795], ["H", "2i", 0.1, 0.2866, 0.2609], ["H", "2i", 0.1542, 0.7324, 0.4616], ["H", "2i", 0.2008, 0.4891, 0.5414], ["H", "2i", 0.3375, 0.7998, 0.0237], ["H", "2i", 0.3057, 0.5305, 0.4205], ["H", "2i", 0.3233, 0.0599, 0.0561], ["H", "2i", 0.3823, 0.2998, 0.4908], ["H", "2i", 0.3688, 0.0328, 0.2382], ["H", "2i", 0.4939, 0.6576, 0.6291], ["C", "2i", 0.0728, 0.7619, 0.7832], ["C", "2i", 0.1009, 0.747, 0.8857], ["C", "2i", 0.1298, 0.153, 0.6732], ["C", "2i", 0.2235, 0.2266, 0.7759], ["C", "2i", 0.1916, 0.7201, 0.5411], ["C", "2i", 0.3172, 0.8113, 0.9438], ["C", "2i", 0.266, 0.8406, 0.7387], ["C", "2i", 0.3648, 0.3485, 0.7605], ["C", "2i", 0.3888, 0.4363, 0.8585], ["C", "2i", 0.375, 0.5324, 0.4997], ["C", "2i", 0.4395, 0.6562, 0.5482], ["C", "2i", 0.5067, 0.8904, 0.8992], ["C", "2i", 0.4827, 0.9055, 0.7965], ["O", "2i", 0.1098, 0.9009, 0.327], ["O", "2i", 0.3137, 0.1561, 0.6043], ["S", "2i", 0.2372, 0.8643, 0.608], ["F", "2i", 0.005, 0.2373, 0.8415], ["F", "2i", 0.1398, 0.4628, 0.8911], ["F", "2i", 0.2127, 0.391, 0.6921], ["F", "2i", 0.4081, 0.173, 0.8218], ["F", "2i", 0.3745, 0.6552, 0.2774], ["F", "2i", 0.5094, 0.3943, 0.9336], ["F", "2i", 0.5482, 0.5322, 0.8371]], "relaxed_in": "r²SCAN+rVV10", "starting_structure": "a measured one from the Crystallography Open Database"}}, "ground_state": {"method": "r²SCAN+rVV10", "program": "dft", "energy_above_hull_meV_per_atom": 276, "magnetic_order": "none"}, "notes_on_the_results": {"notes": ["The layer's gap comes out indirect, with its valence top at k = (0, 0.5) and its conduction bottom at a point near k = (0.02, −0.12), but by under 0.1 eV, too little for the method to settle.", "In HSE06, by the DFT code, at the same positions and without spin–orbit coupling, the layer's gap is 4.30 eV, direct or nearly so. The crystal's gap in HSE06 is 4.30 eV."]}, "run_times": {"this_property": ["r²SCAN+rVV10 single point, 13 runs (70 atoms): from 18 s (30 k-points) to 25 s (10 k-points, cell with vacuum) on 16 vCPUs (AMD EPYC), summing to 4.5 min.", "r²SCAN+rVV10 relaxation in a fixed cell, 9 runs (70 atoms): from 51 s (30 k-points, 9 steps) to 2.4 min (10 k-points, cell with vacuum, 23 steps) on 16 vCPUs (AMD EPYC), summing to 13 min.", "r²SCAN+rVV10 single point with band energies, 3 runs (70 atoms, 10 k-points, cell with vacuum): from 47 s (bands at 30 k-points) to 58 s (bands at 36 k-points) on 16 vCPUs (AMD EPYC), summing to 2.6 min.", "HSE06 single point with band energies, 2 runs (70 atoms): 41 s (8 k-points, bands at 4 k-points) and 77 s (6 k-points, bands at 5 k-points, cell with vacuum) on 32 vCPUs (AMD EPYC).", "Together these used 6.5 vCPU-hours."]}}